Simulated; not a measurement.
{"formula": "PbCuPuS3", "space_group": "P2_1/m", "property": "relaxed structure and formation energy", "method": {"name": "r²SCAN", "program": "dft", "known_error": "On compounds of Pa to Cm in our tests, with or without rVV10, it missed over 50 measured formation enthalpies by 0.07 to 0.08 eV per atom and 147 volumes by 2.2% on average."}, "notes": ["A learned potential took the relaxation's first steps, and DFT finished it. No distortion of lower symmetry was looked for, except any that an order of spins or orbitals brings, so the crystal may be unstable against one.", "The values with spin–orbit coupling rest on a further run, with no atom moved and the spins started along c. All the others leave it out. With Pa to Cm we haven't tested the coupling's effect on the formation energy against measurement, and it can differ much between functionals and between programs.", "The hull is built from a list of measured and predicted phases of these elements, in the same method. Most of those were relaxed by a learned potential and then loosely by DFT, which in a few left the potential's cell as it was.", "In our tests the cohesive energies of 22 transition metals missed by 0.4 eV per atom on average, and a compound carries its elements' errors in proportion.", "In our tests the cohesive energies of Th to Cm missed by up to 1 eV per atom.", "Without spin–orbit coupling, which lowers free atoms of Tl, Pb, Bi and Po, the cohesive energy is too high.", "The density takes Pu's mass number as 244.", "A label such as S1 counts that element's sites, in the structure's order.", "Our list of phases has no other structure of this formula, so none was compared.", "A partly filled 5f shell has several states in r²SCAN, and a calculation can end in one that is up to 0.1 eV per atom above the lowest, with another gap and another ranking of the magnetic orders. An order of the 5f electrons can distort a crystal far more here than it really does: in our tests it strained a cubic one by 3.5%.", "The moments on plutonium are the spins alone, without the orbital moment, which opposes the spin and is usually as large or larger. The real moments on plutonium, and their order, may be quite different, or they may vanish. With five 5f electrons plutonium's real moment is about 1 μB at most, and with six it is zero, so a larger spin here doesn't mean a larger real moment.", "Plutonium has no stable isotope, so this crystal is radioactive.", "Its two gaps alone don't show whether spin–orbit coupling has inverted the bands.", "With spin–orbit coupling a gap in r²SCAN is usually too narrow, unless the bands are inverted, so it needn't be nearer the real one than the gap without.", "r²SCAN can choose the wrong magnetic order, or give one to a crystal that really has none."], "caution": "Some of these results are doubtful; see the notes after them.", "values": {"formation_energy_eV_per_atom": -1.188, "energy_above_hull_meV_per_atom": 15, "cohesive_energy_eV_per_atom": 4.32, "band_gap_eV": 0.49, "gap_is_direct": false, "least_direct_gap_eV": 0.68, "density_g_per_cm3": 7.42, "volume_Å3_per_atom": 22.78, "magnetic_order": "ferromagnetic", "kind_of_order_is_decided_in_this_method": false, "net_moment_μB_per_formula_unit": 5.0, "formation_energy_with_spin_orbit_eV_per_atom": -1.133, "band_gap_with_spin_orbit_eV": 0.23, "dimensions_of_bonding": 3, "is_polar": false, "nearest_neighbours_Å": {"Cu–S": 2.32, "Pu–S": 2.79, "Pb–S": 2.87}, "neighbours": {"Pb": "6 S at 2.87 to 3.29 Å and 1 Cu at 3.29 Å [2 more S at 3.76 Å]", "Cu": "4 S (2 at 2.32, 1 at 2.38 and 1 at 2.41 Å) [CuS₄ tetrahedron, angles 105 to 113°]", "Pu": "6 S (2 at 2.79 and 4 at 2.80 Å) [PuS₆ octahedron, angles 87 to 93°]", "S1": "2 Cu at 2.38 and 2.41 Å (113° apart), 2 Pu at 2.80 Å and 2 Pb at 2.92 and 3.29 Å", "S2": "1 Cu at 2.32 Å, 2 Pu at 2.79 and 2.80 Å and 2 Pb at 2.87 and 3.25 Å"}, "shortest_distances_of_other_pairs_Å": {"Cu–Pu": 3.33}, "lowest_mixture_of_other_formulas": [{"formula": "CuPuS2", "space_group": "P2_1/c", "share_of_atoms": 0.667, "formation_energy_eV_per_atom": -1.471, "structure_is_by_analogy": true}, {"formula": "PbS", "space_group": "Fm-3m", "share_of_atoms": 0.333, "formation_energy_eV_per_atom": -0.666, "structure_is_from": "the Materials Project"}], "energy_above_that_mixture_meV_per_atom": 15}, "structure": {"cell": {"a": 4.001, "b": 10.538, "c": 6.78, "beta": 107.04}, "sites": [["Pb", "2e", 0.3144, 0.25, 0.4896], ["Cu", "2e", 0.5284, 0.25, 0.0572], ["Pu", "2a", 0, 0, 0], ["S", "2e", 0.9225, 0.25, 0.8544], ["S", "4f", 0.365, 0.5752, 0.7256]], "relaxed_in": "r²SCAN", "before_relaxation": {"source": "a calculated one from the Alexandria database", "space_group": "Cmcm", "cell": {"a": 3.974, "b": 13.034, "c": 10.365}, "sites": [["Pb", "4c", 0, 0.241, 0.25], ["Cu", "4c", 0, 0.5277, 0.25], ["Pu", "4a", 0, 0, 0], ["S", "4c", 0, 0.9253, 0.25], ["S", "8f", 0, 0.3646, 0.5715]]}}, "notes_on_the_results": {"notes": ["The crystal's relaxation began in space group Cmcm with 12 atoms in the primitive cell, and didn't keep that symmetry.", "Through its 6 S, Pb shares faces with 2 Pb, edges with 3 Cu and 2 Pu, and corners with 2 Cu and 8 Pu. Through its 4 S, Cu shares edges with 3 Pb and 4 Pu, and corners with 2 Pb and 2 Cu (Cu–S–Cu 113°). Through its 6 S, Pu shares edges with 2 Pb, 4 Cu and 2 Pu, and corners with 8 Pb and 2 Pu (Pu–S–Pu 141°).", "The formation energy is relative to fcc Pb, fcc Cu, distorted δ-Pu (not its usual form, antiferromagnetic in r²SCAN, unlike the real metal) and orthorhombic S₈.", "The magnetic order is undecided, since an order that lay near or below parallel spins in rougher runs has no final run on this structure.", "The gap depends on the magnetic order: on the k-points of the final runs in r²SCAN, an order with opposed spins at +6.6 meV per Pu has a gap about 0.3 eV wider than the given order's.", "The band gap is indirect, from Γ to the zone-boundary point k = (0.5, 0, 0). Both edges of the gap belong to the majority spin. The least direct gap within one spin lies at the zone-boundary point k = (0.5, 0, 0). r²SCAN puts the filled 5f levels of plutonium too high and the empty ones too low, so the real gap may be much wider than r²SCAN's. Here k is in the reciprocal axes of the conventional cell."]}, "run_times": {"relaxation_and_ground_state": ["The learned potential PET-OMat, first guess at the structure, which DFT may not use (12 atoms): 11 s on 4 vCPUs (AMD EPYC).", "r²SCAN single point, 4 runs (12 atoms, spin-polarised): from 2.2 min (96 k-points, light settings) to 2.9 min (80 k-points, light settings) on 4 vCPUs (Intel Xeon), summing to 10 min.", "r²SCAN single point, 14 runs (spin-polarised): from 47 s (24 atoms, 40 k-points, light settings) to 7.8 min (24 atoms, 96 k-points) on 16 vCPUs (Intel Xeon), summing to 36 min.", "r²SCAN single point (24 atoms, 96 k-points, spin-polarised): 14 min on 32 vCPUs (Intel Xeon).", "r²SCAN relaxation, 7 runs (spin-polarised): from 3.6 min (12 atoms, 80 k-points, 10 steps) to 32 min (24 atoms, 40 k-points, 28 steps) on 16 vCPUs, summing to 92 min.", "r²SCAN relaxation (24 atoms, 40 k-points, spin-polarised, 21 steps): 48 min on 32 vCPUs (Intel Xeon).", "r²SCAN relaxation, with its SCF unconverged, 3 runs (spin-polarised): from 1.9 min (12 atoms, 180 k-points) to 5.2 min (24 atoms, 40 k-points) on 16 vCPUs (Intel Xeon), summing to 9.5 min.", "r²SCAN single point, with its SCF unconverged (24 atoms, 96 k-points, spin-polarised): 11 min on 16 vCPUs (Intel Xeon).", "r²SCAN single point with band energies, 3 runs (12 atoms, spin-polarised): from 55 s (48 k-points, bands at 18 k-points) to 2.3 min (162 k-points, bands at 157 k-points) on 16 vCPUs (Intel Xeon), summing to 5.2 min.", "r²SCAN+SOC single point with band energies, 2 runs (12 atoms, 48 k-points): 7.1 min (bands at 18 k-points) and 13 min (with a search for the band edges over many further k-points) on 16 vCPUs (Intel Xeon).", "Together these used 80 vCPU-hours."]}}